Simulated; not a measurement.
{"formula": "C16H14N4NiO6S4", "space_group": "P-1", "property": "spin–orbit splittings at the band edges", "method": {"name": "r²SCAN with spin–orbit coupling", "program": "dft", "known_error": "In our tests on 11 semiconductors with no atom heavier than tellurium, r²SCAN's split-off energies were typically 5% under the measured ones (in Carrier and Wei, arXiv:cond-mat/0403409), while its gaps are usually too narrow, and its spin splittings have had only one test against measurement (Sakano et al., arXiv:1205.3005)."}, "notes": ["The bands, and so the gap, were made self-consistent with spin–orbit coupling, with no atom moved.", "The crystal has an inversion, which with time reversal keeps every level twofold, so no band's spins are split.", "Coordinates of k are in the reciprocal axes of the conventional cell."], "caution": "The crystal's structure or ground state is in some doubt; see the notes after the results.", "values": {"r²SCAN_gap_without_the_coupling_eV": 1.09, "r²SCAN_gap_with_the_coupling_eV": 1.06, "valence_top_at": "zone-boundary point k = (0, 0, 0.5)", "conduction_bottom_at": "zone-boundary point k = (0.5, −0.5, 0)", "valence_split_off_energy_eV": 0.17, "valence_spin_splitting_meV": 0, "valence_spin_splitting_coefficient_α_eV_Å": 0, "conduction_spin_splitting_meV": 0, "conduction_spin_splitting_coefficient_α_eV_Å": 0}, "structure": {"cell": {"a": 5.427, "b": 7.885, "c": 11.814, "alpha": 107.16, "beta": 98.56, "gamma": 91.28}, "sites": [["Ni", "1a", 0, 0, 0], ["C", "2i", 0.127, 0.5166, 0.366], ["C", "2i", 0.1494, 0.5815, 0.1857], ["C", "2i", 0.3145, 0.1632, 0.5794], ["C", "2i", 0.3361, 0.6286, 0.4234], ["C", "2i", 0.361, 0.6931, 0.2381], ["C", "2i", 0.4536, 0.7194, 0.3589], ["C", "2i", 0.46, 0.2158, 0.1808], ["C", "2i", 0.4836, 0.254, 0.0627], ["O", "2i", 0.179, 0.1981, 0.4963], ["O", "2i", 0.3345, 0.6529, 0.9406], ["O", "2i", 0.379, 0.7156, 0.7311], ["N", "2i", 0.0387, 0.4991, 0.2508], ["N", "2i", 0.2663, 0.0271, 0.62], ["H", "2i", 0.0279, 0.4363, 0.4068], ["H", "2i", 0.0646, 0.5557, 0.0933], ["H", "2i", 0.12, 0.5843, 0.7918], ["H", "2i", 0.107, 0.9451, 0.5825], ["H", "2i", 0.3876, -0.0026, 0.6839], ["H", "2i", 0.4066, 0.6471, 0.5173], ["H", "2i", 0.4517, 0.7548, 0.1832], ["S", "2i", 0.2049, 0.0825, 0.1815], ["S", "2i", 0.2477, 0.1642, 0.9435]], "relaxed_in": "r²SCAN+rVV10", "starting_structure": "a measured one from the Crystallography Open Database"}, "ground_state": {"method": "r²SCAN+rVV10", "program": "dft", "energy_above_hull_meV_per_atom": 201, "magnetic_order": "none"}, "notes_on_the_results": {"notes": ["Without the coupling, the valence edge at the zone-boundary point k = (0, 0, 0.5) has three levels within 277 meV. With it, the second pair of levels there lies 134 meV lower than the first, and the third 336 meV lower. That fits one threefold level which the crystal field has split, with a split-off energy of 169 meV, though the levels' orbitals weren't examined.", "Without the coupling, the conduction edge isn't a threefold level that lies clear of the other bands, so it gets no split-off energy.", "The remaining notes are on the crystal's structure and ground state.", "In our tests on crystals of molecules, so narrow a gap in r²SCAN+rVV10 was typically 40 to 50% narrower than HSE06's."]}, "run_times": {"this_property": ["r²SCAN single point, 2 runs (45 atoms): 9 s (24 k-points) and 30 s (96 k-points) on 16 vCPUs (Intel Xeon).", "r²SCAN single point with band energies, 2 runs (45 atoms, 24 k-points): 20 s (bands at 45 k-points) and 49 s (bands at 111 k-points) on 16 vCPUs (Intel Xeon).", "r²SCAN+SOC single point with band energies (45 atoms, 24 k-points, with a search for the band edges over many further k-points): 28 s on 16 vCPUs (Intel Xeon).", "Together these used 36 vCPU-minutes."]}}